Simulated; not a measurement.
{"material": "V₃Rh on GaAs(110)", "family": "metallic compounds on III–V and II–VI semiconductors", "design": {"semiconductor": "GaAs", "face": "(110)", "contact": "V3Rh"}, "name": "V₃Rh on GaAs(110)", "semiconductor": "GaAs", "semiconductor_face": "(110)", "contact": "V3Rh", "contact_structure": "relaxed from COD 1538188", "contact_space_group": "Pm-3n", "spin": "none, so any magnetic order is left out", "terminating_element": null, "segregated_element": null, "method": "Periodic cells of alternating semiconductor and contact, each with two interfaces and its own orientation of the contact, which takes the strain. The learned potential PET-MAD chose each cell's endings and arrangement. Our DFT code then relaxed all but the semiconductor's middle in r²SCAN (PAW, 480 eV). A barrier joins r²SCAN's Fermi level to the bulk's HSE06 band edges through the electrostatic potential in that middle, with spin–orbit coupling in the valence edge. It and the interface energy are means of the cell's two interfaces. The interface energy is against the bulk semiconductor and the strained contact, whose strain energy is the learned potential's, at the chemical potentials given, which are in the middle of any range that is left free, and against the pure element for any added atoms. That with no reservoir has each cell at the potentials that favour it least, of those that the two crystals allow. A relaxation has settled once its forces are under 0.12 eV/Å and the next step promises under 0.03 eV, or once they are under 0.35 eV/Å and two steps have gained under 0.03 eV.", "check_against_measurements": {"summary": "This method failed its comparison with measurements on such contacts. Against 47 published barriers of cleanly laid contacts on III–V crystals, nearly all pure metals and two on an antimony-covered face, it was 0.30 eV off (root mean square), and 0.19 eV too low on average. The difference between two contacts on one crystal was 0.22 eV off, which is worse than the 0.17 eV of predicting none, though the difference between two semiconductors under one metal did beat that. These compounds, the ordered alloys and interface energies are unchecked. So these values are this method's, and aren't known to be a real contact's.", "properties": {}}, "notes": ["arsenic's chemical potential is against its layers as r²SCAN relaxed them, which lie much further apart than in grey arsenic", "every interface is clean and at 0 K; the search lets the outer 3 to 4 Å of each crystal mix, which for a reactive metal can take up most or all of the contact, as that may be only 11 Å thick", "the search is short and can miss the lowest arrangement, and the barriers have no image lowering or band bending", "the k-mesh is shifted to leave out the zone's centre, so states at a band's very edge aren't sampled; a negative barrier means that the Fermi level lies in the band, and its size is rough", "VASP supplied the band edges' small steps from the k-mesh to the true extrema, and the spin–orbit shift"], "caution": "Some of these results are doubtful; see the notes after them.", "electron_barrier_eV": 0.55, "hole_barrier_eV": 0.68, "hse06_band_gap_eV": 1.23, "interface_energy_J_per_m2": 1.06, "interface_energy_with_no_reservoir_J_per_m2": 1.54, "values_are": "means over the cells", "cells_without_a_result": 0, "barrier_standard_error_eV": 0.1, "barrier_standard_error_is": "from the 0.14 eV by which such a contact's cells usually scatter", "chemical_potentials_against_the_elements_eV": {"Ga": -0.45, "As": -0.45, "V": -0.24, "Rh": -0.73}, "cells": [{"contact_face": "(110)", "contact_strains_percent": [3.5, 3.5], "area_angstrom2": 68.2, "formula": "As42Ga41Rh21V47", "electron_barrier_eV": 0.56, "hole_barrier_eV": 0.67, "interface_energy_J_per_m2": 0.97, "k_mesh": [4, 4, 1], "largest_force_eV_per_angstrom": 0.053, "relaxation_settled": true, "thickest_mixed_layer_angstrom": 1.5, "contact_atoms": 68, "contact_atoms_over_3.6_angstrom_from_the_semiconductors": 36, "structure_from_the_learned_potential": {"lattice_angstrom": [[4.01, 5.671, 0.0], [-8.019, 5.671, 0.0], [2.217, 1.442, 41.017]], "species": ["Rh", "Rh", "Rh", "Rh", "V", "V", "V", "V", "V", "V", "V", "V", "V", "V", "Ga", "V", "Rh", "Rh", "Rh", "Rh", "Ga", "As", "As", "Rh", "As", "Ga", "As", "Ga", "Ga", "As", "Ga", "As", "Ga", "As", "As", "As", "Ga", "Ga", "Ga", "Ga", "Ga", "As", "As", "As", "Ga", "As", "Ga", "As", "Ga", "As", "Ga", "As", "Ga", "As", "Ga", "As", "Ga", "As", "Ga", "As", "Ga", "As", "Ga", "As", "Ga", "As", "Ga", "As", "Ga", "As", "Ga", "As", "Ga", "As", "Ga", "As", "Ga", "As", "Ga", "As", "Ga", "As", "Ga", "As", "Ga", "As", "As", "As", "As", "Ga", "Ga", "Ga", "Ga", "Ga", "As", "Ga", "As", "As", "As", "V", "As", "As", "Ga", "Rh", "Rh", "Rh", "Rh", "V", "Ga", "V", "V", "V", "V", "V", "V", "V", "V", "V", "V", "Rh", "Rh", "Rh", "Rh", "V", "V", "V", "V", "V", "V", "V", "V", "V", "V", "V", "V", "Rh", "Rh", "Rh", "Rh", "V", "V", "V", "V", "V", "V", "V", "V", "V", "V", "V", "V"], "cartesian_positions_angstrom": [[-1.855, 9.409, -18.382], [-1.85, 5.165, -18.379], [2.138, 6.589, -18.368], [-5.888, 7.992, -18.331], [-4.313, 10.23, -17.592], [-3.405, 7.323, -17.57], [-0.346, 7.288, -17.562], [0.697, 4.419, -17.506], [-3.878, 4.422, -16.761], [-5.879, 5.857, -16.738], [-1.884, 3.003, -16.714], [0.127, 1.548, -16.632], [-1.4, 5.808, -16.031], [-2.484, 8.753, -15.916], [-5.347, 8.801, -15.868], [1.797, 5.8, -15.891], [-3.974, 6.639, -15.248], [0.177, 3.663, -15.198], [0.034, 7.901, -15.168], [-3.672, 10.702, -14.897], [-5.079, 4.512, -14.38], [-1.581, 1.981, -14.335], [-6.369, 7.093, -14.268], [-2.52, 4.446, -14.284], [-2.042, 7.114, -13.845], [0.107, 5.706, -13.817], [-3.99, 9.934, -12.392], [-5.948, 8.497, -12.063], [-1.932, 2.949, -12.01], [-4.054, 4.246, -12.029], [-2.073, 8.5, -11.8], [0.112, 4.32, -11.845], [-4.019, 11.266, -10.226], [-6.033, 7.05, -10.088], [2.054, 7.107, -10.069], [-2.018, 7.049, -9.892], [-4.028, 5.671, -10.007], [0.045, 5.742, -9.879], [-5.998, 8.482, -8.045], [-1.984, 2.837, -8.026], [-2.034, 8.542, -7.968], [-4.028, 9.952, -8.099], [-4.009, 4.236, -8.021], [0.026, 4.238, -7.976], [-4.01, 5.671, -6.015], [-2.005, 7.088, -6.015], [0.0, 0.0, -6.015], [-6.015, 7.088, -6.015], [0.0, 5.671, -6.015], [-2.005, 1.418, -6.015], [-2.005, 8.506, -4.01], [-4.01, 4.253, -4.01], [2.005, 2.835, -4.01], [-4.01, 9.924, -4.01], [-2.005, 2.835, -4.01], [0.0, 4.253, -4.01], [-4.01, 5.671, -2.005], [-2.005, 7.088, -2.005], [0.0, 0.0, -2.005], [-6.015, 7.088, -2.005], [0.0, 5.671, -2.005], [-2.005, 1.418, -2.005], [-2.005, 8.506, 0.0], [-4.01, 4.253, 0.0], [2.005, 2.835, 0.0], [-4.01, 9.924, 0.0], [-2.005, 2.835, 0.0], [0.0, 4.253, 0.0], [-4.01, 5.671, 2.005], [-2.005, 7.088, 2.005], [0.0, 0.0, 2.005], [-6.015, 7.088, 2.005], [0.0, 5.671, 2.005], [-2.005, 1.418, 2.005], [-2.005, 8.506, 4.01], [-4.01, 4.253, 4.01], [2.005, 2.835, 4.01], [-4.01, 9.924, 4.01], [-2.005, 2.835, 4.01], [0.0, 4.253, 4.01], [-4.01, 5.671, 6.015], [-2.005, 7.088, 6.015], [0.0, 0.0, 6.015], [-6.015, 7.088, 6.015], [0.0, 5.671, 6.015], [-2.005, 1.418, 6.015], [-0.004, 4.197, 7.909], [-3.975, 9.828, 7.976], [-4.054, 4.275, 8.071], [-2.05, 2.898, 7.965], [-6.014, 8.488, 8.056], [-1.967, 8.402, 8.144], [-0.032, 5.685, 9.77], [-3.888, 11.364, 9.797], [2.036, 7.076, 9.912], [-4.018, 5.731, 10.062], [-6.04, 7.236, 10.215], [-1.963, 7.091, 10.298], [0.333, 4.175, 11.659], [-0.15, 1.702, 12.032], [-3.326, 10.545, 12.13], [-4.077, 4.314, 12.194], [1.133, 7.463, 12.221], [-1.469, 7.878, 12.746], [-5.647, 6.656, 12.814], [2.269, 5.222, 12.968], [-1.687, 3.855, 13.026], [-3.08, 6.083, 13.648], [-4.097, 8.687, 13.644], [0.914, 2.939, 13.708], [-0.205, 5.889, 13.7], [-5.64, 4.474, 14.402], [-7.658, 5.924, 14.492], [-1.595, 1.652, 14.534], [-3.679, 3.073, 14.553], [1.9, 4.479, 15.321], [-2.16, 7.359, 15.296], [-1.146, 4.516, 15.351], [-5.168, 7.228, 15.358], [-3.649, 5.199, 16.103], [-3.646, 9.455, 16.089], [0.368, 6.599, 16.13], [0.366, 2.367, 16.166], [-6.154, 5.882, 16.925], [-2.139, 3.091, 16.942], [-1.13, 8.722, 16.916], [2.849, 5.914, 16.951], [-1.649, 5.91, 17.76], [-5.643, 8.735, 17.766], [-3.65, 7.327, 17.763], [0.371, 4.483, 17.772], [-3.14, 10.16, 18.527], [0.849, 7.306, 18.587], [-4.131, 4.499, 18.583], [-0.14, 1.655, 18.592], [-1.65, 8.035, 19.385], [2.371, 5.188, 19.405], [-5.655, 6.61, 19.387], [-1.644, 3.771, 19.398], [-4.16, 8.726, 20.246], [-0.132, 5.909, 20.186], [-3.154, 5.881, 20.192], [0.853, 3.061, 20.211], [-3.656, 3.062, 21.016], [-7.656, 5.899, 21.025], [-5.668, 4.489, 21.018], [-1.639, 1.64, 21.03], [-5.15, 7.33, 21.846], [-1.154, 4.468, 21.867], [-2.114, 7.316, 21.851], [1.848, 4.498, 21.888]]}, "structure_relaxed_in_r2scan": {"lattice_angstrom": [[4.01, 5.671, 0.0], [-8.019, 5.671, 0.0], [2.214, 1.43, 41.002]], "species": ["Rh", "Rh", "Rh", "Rh", "V", "V", "V", "V", "V", "V", "V", "V", "V", "V", "Ga", "V", "Rh", "Rh", "Rh", "Rh", "Ga", "As", "As", "Rh", "As", "Ga", "As", "Ga", "Ga", "As", "Ga", "As", "Ga", "As", "As", "As", "Ga", "Ga", "Ga", "Ga", "Ga", "As", "As", "As", "Ga", "As", "Ga", "As", "Ga", "As", "Ga", "As", "Ga", "As", "Ga", "As", "Ga", "As", "Ga", "As", "Ga", "As", "Ga", "As", "Ga", "As", "Ga", "As", "Ga", "As", "Ga", "As", "Ga", "As", "Ga", "As", "Ga", "As", "Ga", "As", "Ga", "As", "Ga", "As", "Ga", "As", "As", "As", "As", "Ga", "Ga", "Ga", "Ga", "Ga", "As", "Ga", "As", "As", "As", "V", "As", "As", "Ga", "Rh", "Rh", "Rh", "Rh", "V", "Ga", "V", "V", "V", "V", "V", "V", "V", "V", "V", "V", "Rh", "Rh", "Rh", "Rh", "V", "V", "V", "V", "V", "V", "V", "V", "V", "V", "V", "V", "Rh", "Rh", "Rh", "Rh", "V", "V", "V", "V", "V", "V", "V", "V", "V", "V", "V", "V"], "cartesian_positions_angstrom": [[-1.86, 9.443, -18.385], [-1.869, 5.158, -18.365], [2.156, 6.584, -18.35], [-5.894, 8.003, -18.338], [-4.301, 10.245, -17.617], [-3.41, 7.328, -17.597], [-0.346, 7.307, -17.619], [0.674, 4.43, -17.521], [-3.882, 4.431, -16.766], [-5.865, 5.855, -16.718], [-1.904, 3.018, -16.711], [0.136, 1.559, -16.627], [-1.399, 5.852, -16.026], [-2.473, 8.758, -15.924], [-5.323, 8.834, -15.842], [1.734, 5.816, -15.918], [-3.935, 6.648, -15.292], [0.195, 3.68, -15.191], [-0.013, 7.918, -15.229], [-3.701, 10.664, -14.882], [-5.069, 4.556, -14.341], [-1.637, 1.972, -14.325], [-6.418, 7.113, -14.316], [-2.519, 4.452, -14.344], [-2.053, 7.127, -13.804], [0.088, 5.722, -13.794], [-3.984, 9.923, -12.369], [-5.939, 8.462, -12.1], [-1.938, 2.984, -12.012], [-4.079, 4.24, -12.004], [-2.072, 8.493, -11.768], [0.129, 4.303, -11.826], [-4.024, 11.264, -10.232], [-6.032, 7.048, -10.08], [2.059, 7.127, -10.064], [-2.012, 7.034, -9.87], [-4.026, 5.665, -10.001], [0.063, 5.737, -9.88], [-5.996, 8.477, -8.05], [-1.984, 2.838, -8.025], [-2.032, 8.535, -7.966], [-4.024, 9.953, -8.094], [-4.011, 4.236, -8.012], [0.031, 4.24, -7.971], [-4.01, 5.671, -6.015], [-2.005, 7.088, -6.015], [0.0, 0.0, -6.015], [-6.015, 7.088, -6.015], [0.0, 5.671, -6.015], [-2.005, 1.418, -6.015], [-2.005, 8.506, -4.01], [-4.01, 4.253, -4.01], [2.005, 2.835, -4.01], [-4.01, 9.924, -4.01], [-2.005, 2.835, -4.01], [0.0, 4.253, -4.01], [-4.01, 5.671, -2.005], [-2.005, 7.088, -2.005], [0.0, 0.0, -2.005], [-6.015, 7.088, -2.005], [0.0, 5.671, -2.005], [-2.005, 1.418, -2.005], [-2.005, 8.506, 0.0], [-4.01, 4.253, 0.0], [2.005, 2.835, 0.0], [-4.01, 9.924, 0.0], [-2.005, 2.835, 0.0], [0.0, 4.253, 0.0], [-4.01, 5.671, 2.005], [-2.005, 7.088, 2.005], [0.0, 0.0, 2.005], [-6.015, 7.088, 2.005], [0.0, 5.671, 2.005], [-2.005, 1.418, 2.005], [-2.005, 8.506, 4.01], [-4.01, 4.253, 4.01], [2.005, 2.835, 4.01], [-4.01, 9.924, 4.01], [-2.005, 2.835, 4.01], [0.0, 4.253, 4.01], [-4.01, 5.671, 6.015], [-2.005, 7.088, 6.015], [0.0, 0.0, 6.015], [-6.015, 7.088, 6.015], [0.0, 5.671, 6.015], [-2.005, 1.418, 6.015], [-0.002, 4.195, 7.898], [-3.979, 9.838, 7.963], [-4.05, 4.266, 8.043], [-2.043, 2.889, 7.972], [-6.012, 8.484, 8.063], [-1.977, 8.406, 8.145], [-0.054, 5.703, 9.755], [-3.901, 11.355, 9.814], [2.024, 7.065, 9.895], [-4.012, 5.722, 10.048], [-6.024, 7.213, 10.196], [-1.979, 7.103, 10.291], [0.36, 4.22, 11.63], [-0.076, 1.743, 12.046], [-3.32, 10.511, 12.14], [-4.083, 4.353, 12.197], [1.192, 7.487, 12.201], [-1.453, 7.847, 12.745], [-5.684, 6.678, 12.836], [2.291, 5.234, 13.05], [-1.614, 3.856, 13.069], [-3.036, 6.062, 13.641], [-4.129, 8.644, 13.591], [0.888, 3.0, 13.731], [-0.167, 5.889, 13.696], [-5.654, 4.507, 14.376], [-7.68, 5.932, 14.5], [-1.604, 1.686, 14.562], [-3.634, 3.081, 14.508], [1.894, 4.505, 15.35], [-2.117, 7.384, 15.283], [-1.146, 4.522, 15.372], [-5.189, 7.226, 15.387], [-3.652, 5.214, 16.085], [-3.644, 9.452, 16.085], [0.354, 6.627, 16.142], [0.368, 2.355, 16.169], [-6.166, 5.871, 16.924], [-2.153, 3.078, 16.938], [-1.144, 8.756, 16.893], [2.858, 5.909, 16.954], [-1.648, 5.907, 17.747], [-5.657, 8.74, 17.769], [-3.649, 7.335, 17.746], [0.355, 4.478, 17.772], [-3.143, 10.15, 18.54], [0.848, 7.316, 18.588], [-4.15, 4.508, 18.561], [-0.14, 1.645, 18.594], [-1.649, 8.038, 19.372], [2.367, 5.189, 19.401], [-5.663, 6.61, 19.379], [-1.649, 3.774, 19.382], [-4.163, 8.725, 20.218], [-0.13, 5.918, 20.165], [-3.158, 5.886, 20.178], [0.848, 3.061, 20.204], [-3.661, 3.067, 21.004], [-7.657, 5.898, 21.021], [-5.667, 4.494, 21.01], [-1.65, 1.642, 21.024], [-5.148, 7.346, 21.822], [-1.158, 4.461, 21.835], [-2.13, 7.313, 21.825], [1.84, 4.49, 21.885]]}}, {"contact_face": "(110)", "contact_strains_percent": [-2.5, -2.5], "area_angstrom2": 90.9, "formula": "As57Ga59Rh30V72", "electron_barrier_eV": 0.54, "hole_barrier_eV": 0.69, "interface_energy_J_per_m2": 1.14, "rough_electron_barriers_at_the_semiconductors_upper_and_lower_faces_from_the_field_in_its_middle_eV": [0.44, 0.64], "k_mesh": [4, 2, 1], "largest_force_eV_per_angstrom": 0.057, "relaxation_settled": true, "thickest_mixed_layer_angstrom": 1.1, "contact_atoms": 102, "contact_atoms_over_3.6_angstrom_from_the_semiconductors": 65, "structure_from_the_learned_potential": {"lattice_angstrom": [[8.019, 0.0, 0.0], [0.0, 11.341, 0.0], [3.987, 5.652, 42.916]], "species": ["V", "V", "V", "V", "V", "V", "V", "V", "V", "V", "V", "V", "V", "V", "V", "V", "V", "V", "As", "Rh", "Rh", "Rh", "Rh", "Rh", "As", "Ga", "Rh", "As", "Ga", "Ga", "As", "As", "Ga", "Ga", "As", "Ga", "Ga", "Ga", "As", "As", "Ga", "As", "As", "As", "As", "Ga", "Ga", "As", "Ga", "Ga", "Ga", "Ga", "Ga", "Ga", "As", "As", "As", "As", "Ga", "As", "Ga", "As", "Ga", "As", "Ga", "As", "Ga", "As", "Ga", "As", "Ga", "As", "Ga", "As", "Ga", "As", "Ga", "As", "Ga", "As", "Ga", "As", "Ga", "As", "Ga", "As", "Ga", "As", "Ga", "As", "Ga", "As", "Ga", "As", "Ga", "As", "Ga", "As", "Ga", "As", "Ga", "As", "Ga", "As", "Ga", "As", "Ga", "As", "Ga", "As", "Ga", "As", "Ga", "As", "As", "As", "As", "As", "Ga", "Ga", "Ga", "Ga", "Ga", "Ga", "As", "Ga", "Ga", "As", "As", "As", "Ga", "As", "As", "Ga", "As", "Ga", "Ga", "As", "Ga", "Ga", "Rh", "Rh", "Rh", "Rh", "Rh", "Rh", "V", "V", "V", "V", "V", "V", "V", "V", "V", "V", "V", "V", "V", "V", "V", "V", "V", "V", "Rh", "Rh", "Rh", "Rh", "Rh", "Rh", "V", "V", "V", "V", "V", "V", "V", "V", "V", "V", "V", "V", "V", "V", "V", "V", "V", "V", "Rh", "Rh", "Rh", "Rh", "Rh", "Rh", "V", "V", "V", "V", "V", "V", "V", "V", "V", "V", "V", "V", "V", "V", "V", "V", "V", "V", "Rh", "Rh", "Rh", "Rh", "Rh", "Rh"], "cartesian_positions_angstrom": [[5.722, 9.666, -18.222], [3.057, 10.609, -18.194], [0.364, 5.868, -18.152], [5.698, 6.806, -18.146], [0.382, 3.033, -18.124], [3.037, 2.078, -18.13], [1.691, 8.196, -17.332], [0.336, 10.096, -17.331], [5.715, 2.548, -17.299], [4.332, 4.442, -17.281], [3.009, 6.326, -17.255], [7.043, 0.688, -17.264], [7.014, 7.783, -16.581], [7.056, 4.987, -16.536], [4.444, 0.256, -16.54], [4.361, 8.659, -16.498], [1.655, 1.033, -16.476], [1.713, 3.956, -16.433], [6.265, 10.08, -15.767], [2.462, 10.086, -15.719], [7.763, 2.6, -15.566], [5.002, 6.369, -15.548], [1.072, 6.365, -15.542], [3.606, 2.462, -15.506], [5.548, 3.857, -15.017], [0.533, 8.831, -14.867], [0.082, 11.264, -14.617], [2.997, 7.732, -14.524], [3.112, 4.964, -14.473], [5.991, 1.32, -14.205], [6.873, 7.023, -14.076], [1.607, 1.835, -14.048], [0.228, 4.63, -14.029], [3.731, 11.367, -14.045], [0.168, 10.135, -12.281], [2.19, 8.651, -12.094], [5.79, 2.68, -12.05], [6.291, 8.596, -12.073], [3.831, 4.258, -12.092], [4.202, 10.023, -12.026], [1.9, 2.825, -11.746], [7.839, 4.062, -11.756], [1.996, 7.136, -10.135], [5.992, 7.142, -10.092], [6.008, 1.399, -9.975], [3.972, 5.697, -10.103], [0.004, 11.327, -10.062], [2.042, 1.31, -9.904], [7.988, 5.746, -10.013], [4.079, 11.296, -9.937], [1.982, 8.486, -8.044], [6.009, 8.486, -8.023], [6.03, 2.859, -8.007], [2.024, 2.856, -7.995], [4.024, 4.287, -8.058], [8.003, 9.906, -8.045], [0.017, 4.284, -8.025], [4.001, 9.871, -7.978], [0.0, 0.0, -6.015], [6.015, 7.088, -6.015], [0.0, 5.671, -6.015], [6.015, 1.418, -6.015], [4.01, 0.0, -6.015], [2.005, 7.088, -6.015], [4.01, 5.671, -6.015], [2.005, 1.418, -6.015], [2.005, 2.835, -4.01], [0.0, 9.924, -4.01], [2.005, 8.506, -4.01], [0.0, 4.253, -4.01], [6.015, 2.835, -4.01], [4.01, 9.924, -4.01], [6.015, 8.506, -4.01], [4.01, 4.253, -4.01], [4.01, 5.671, -2.005], [2.005, 1.418, -2.005], [4.01, 11.341, -2.005], [2.005, 7.088, -2.005], [8.019, 5.671, -2.005], [6.015, 1.418, -2.005], [8.019, 11.341, -2.005], [6.015, 7.088, -2.005], [6.015, 8.506, 0.0], [4.01, 4.253, 0.0], [6.015, 2.835, 0.0], [4.01, 9.924, 0.0], [2.005, 8.506, 0.0], [0.0, 4.253, 0.0], [2.005, 2.835, 0.0], [0.0, 9.924, 0.0], [0.0, 0.0, 2.005], [6.015, 7.088, 2.005], [0.0, 5.671, 2.005], [6.015, 1.418, 2.005], [4.01, 0.0, 2.005], [2.005, 7.088, 2.005], [4.01, 5.671, 2.005], [2.005, 1.418, 2.005], [2.005, 2.835, 4.01], [0.0, 9.924, 4.01], [2.005, 8.506, 4.01], [0.0, 4.253, 4.01], [6.015, 2.835, 4.01], [4.01, 9.924, 4.01], [6.015, 8.506, 4.01], [4.01, 4.253, 4.01], [4.01, 5.671, 6.015], [2.005, 1.418, 6.015], [4.01, 0.0, 6.015], [2.005, 7.088, 6.015], [0.0, 5.671, 6.015], [6.015, 1.418, 6.015], [0.0, 0.0, 6.015], [6.015, 7.088, 6.015], [4.012, 4.212, 7.974], [0.006, 9.943, 8.033], [4.001, 9.925, 8.046], [-0.0, 4.234, 8.071], [2.008, 8.555, 7.944], [6.015, 2.826, 8.001], [2.006, 2.835, 8.017], [6.016, 8.527, 8.034], [4.085, 5.689, 9.877], [0.009, 11.432, 9.979], [2.064, 7.081, 9.871], [0.031, 5.761, 10.013], [3.837, 11.336, 10.048], [5.925, 1.351, 9.972], [6.029, 7.102, 10.078], [1.985, 1.579, 10.136], [1.818, 8.058, 12.059], [4.258, 4.597, 12.127], [7.924, 10.208, 12.147], [5.898, 2.413, 12.132], [3.169, 10.596, 12.521], [2.858, 2.058, 12.584], [5.691, 7.005, 12.604], [0.301, 5.685, 12.637], [5.584, 9.608, 12.861], [0.421, 2.959, 12.862], [6.347, 4.484, 13.559], [7.795, 8.142, 13.57], [2.314, 4.415, 13.589], [1.051, 0.55, 13.623], [3.678, 8.238, 13.63], [4.907, 0.67, 13.645], [4.357, 3.024, 14.475], [4.334, 5.884, 14.474], [1.702, 9.623, 14.505], [1.69, 6.742, 14.52], [6.991, 2.002, 14.585], [7.028, 10.585, 14.609], [7.028, 6.316, 15.27], [0.307, 4.412, 15.3], [1.672, 2.523, 15.321], [5.74, 8.21, 15.318], [3.004, 0.64, 15.33], [4.36, 10.088, 15.366], [5.67, 3.946, 16.135], [3.019, 4.906, 16.154], [0.356, 8.675, 16.167], [0.339, 11.504, 16.206], [5.691, 1.116, 16.212], [3.018, 7.724, 16.204], [2.343, 10.089, 17.059], [5.031, 6.317, 17.026], [7.693, 2.536, 17.068], [6.357, 10.085, 17.094], [1.001, 6.302, 17.041], [3.678, 2.535, 17.034], [4.351, 11.516, 17.904], [7.036, 7.729, 17.892], [1.687, 3.956, 17.884], [4.343, 8.664, 17.902], [7.013, 4.89, 17.884], [1.673, 1.112, 17.906], [3.017, 6.31, 18.745], [5.683, 2.536, 18.753], [0.342, 10.088, 18.767], [1.674, 8.197, 18.756], [4.351, 4.426, 18.737], [7.022, 0.641, 18.771], [3.003, 10.557, 19.621], [5.682, 6.782, 19.604], [0.334, 3.004, 19.616], [5.691, 9.621, 19.638], [0.351, 5.844, 19.614], [3.024, 2.068, 19.613], [7.687, 8.2, 20.473], [2.348, 4.424, 20.458], [5.013, 0.64, 20.473], [3.682, 8.202, 20.473], [6.354, 4.428, 20.46], [1.006, 0.641, 20.473], [1.677, 9.622, 21.328], [4.356, 5.846, 21.317], [7.028, 2.065, 21.319], [1.674, 6.789, 21.311], [4.349, 3.004, 21.306], [7.013, 10.559, 21.336], [0.336, 4.424, 22.168], [3.005, 0.636, 22.181], [5.685, 8.204, 22.196], [7.02, 6.318, 22.184], [1.67, 2.53, 22.173], [4.342, 10.092, 22.192], [0.326, 8.681, 23.054], [3.015, 4.903, 23.018], [5.684, 1.105, 23.037], [3.029, 7.747, 23.058], [5.7, 3.957, 23.039], [0.341, 11.514, 23.055], [5.01, 6.313, 23.888], [7.686, 2.527, 23.888], [2.337, 10.094, 23.897], [1.024, 6.333, 23.852], [3.678, 2.529, 23.842], [6.345, 10.097, 23.906]]}, "structure_relaxed_in_r2scan": {"lattice_angstrom": [[8.019, 0.0, 0.0], [0.0, 11.341, 0.0], [3.989, 5.651, 42.92]], "species": ["V", "V", "V", "V", "V", "V", "V", "V", "V", "V", "V", "V", "V", "V", "V", "V", "V", "V", "As", "Rh", "Rh", "Rh", "Rh", "Rh", "As", "Ga", "Rh", "As", "Ga", "Ga", "As", "As", "Ga", "Ga", "As", "Ga", "Ga", "Ga", "As", "As", "Ga", "As", "As", "As", "As", "Ga", "Ga", "As", "Ga", "Ga", "Ga", "Ga", "Ga", "Ga", "As", "As", "As", "As", "Ga", "As", "Ga", "As", "Ga", "As", "Ga", "As", "Ga", "As", "Ga", "As", "Ga", "As", "Ga", "As", "Ga", "As", "Ga", "As", "Ga", "As", "Ga", "As", "Ga", "As", "Ga", "As", "Ga", "As", "Ga", "As", "Ga", "As", "Ga", "As", "Ga", "As", "Ga", "As", "Ga", "As", "Ga", "As", "Ga", "As", "Ga", "As", "Ga", "As", "Ga", "As", "Ga", "As", "Ga", "As", "As", "As", "As", "As", "Ga", "Ga", "Ga", "Ga", "Ga", "Ga", "As", "Ga", "Ga", "As", "As", "As", "Ga", "As", "As", "Ga", "As", "Ga", "Ga", "As", "Ga", "Ga", "Rh", "Rh", "Rh", "Rh", "Rh", "Rh", "V", "V", "V", "V", "V", "V", "V", "V", "V", "V", "V", "V", "V", "V", "V", "V", "V", "V", "Rh", "Rh", "Rh", "Rh", "Rh", "Rh", "V", "V", "V", "V", "V", "V", "V", "V", "V", "V", "V", "V", "V", "V", "V", "V", "V", "V", "Rh", "Rh", "Rh", "Rh", "Rh", "Rh", "V", "V", "V", "V", "V", "V", "V", "V", "V", "V", "V", "V", "V", "V", "V", "V", "V", "V", "Rh", "Rh", "Rh", "Rh", "Rh", "Rh"], "cartesian_positions_angstrom": [[5.734, 9.677, -18.228], [3.053, 10.592, -18.212], [0.354, 5.867, -18.174], [5.688, 6.816, -18.188], [0.37, 3.011, -18.144], [3.036, 2.059, -18.151], [1.658, 8.192, -17.323], [0.332, 10.075, -17.314], [5.714, 2.558, -17.265], [4.347, 4.463, -17.263], [2.995, 6.327, -17.255], [7.046, 0.667, -17.25], [6.99, 7.793, -16.546], [7.072, 4.983, -16.512], [4.488, 0.272, -16.546], [4.311, 8.661, -16.51], [1.684, 0.985, -16.412], [1.763, 3.96, -16.474], [6.241, 10.067, -15.75], [2.462, 10.076, -15.736], [7.8, 2.571, -15.604], [5.021, 6.416, -15.602], [1.034, 6.318, -15.582], [3.584, 2.482, -15.579], [5.56, 3.866, -14.989], [0.548, 8.801, -14.83], [0.063, 11.227, -14.612], [2.975, 7.714, -14.487], [3.099, 4.959, -14.475], [5.985, 1.313, -14.23], [6.895, 7.023, -14.05], [1.608, 1.813, -14.016], [0.251, 4.593, -14.034], [3.739, 11.402, -14.062], [0.143, 10.135, -12.253], [2.176, 8.649, -12.088], [5.795, 2.663, -12.091], [6.282, 8.585, -12.071], [3.839, 4.272, -12.085], [4.186, 10.038, -12.037], [1.918, 2.823, -11.741], [7.849, 4.061, -11.758], [1.991, 7.143, -10.117], [5.984, 7.142, -10.08], [6.007, 1.414, -9.973], [3.969, 5.698, -10.094], [-0.004, 11.332, -10.063], [2.043, 1.31, -9.895], [7.986, 5.746, -10.014], [4.082, 11.298, -9.938], [1.979, 8.494, -8.041], [6.01, 8.494, -8.023], [6.029, 2.864, -8.009], [2.026, 2.858, -7.997], [4.024, 4.29, -8.05], [8.002, 9.916, -8.038], [0.017, 4.284, -8.022], [4.0, 9.876, -7.976], [0.0, 0.0, -6.015], [6.015, 7.088, -6.015], [0.0, 5.671, -6.015], [6.015, 1.418, -6.015], [4.01, 0.0, -6.015], [2.005, 7.088, -6.015], [4.01, 5.671, -6.015], [2.005, 1.418, -6.015], [2.005, 2.835, -4.01], [0.0, 9.924, -4.01], [2.005, 8.506, -4.01], [0.0, 4.253, -4.01], [6.015, 2.835, -4.01], [4.01, 9.924, -4.01], [6.015, 8.506, -4.01], [4.01, 4.253, -4.01], [4.01, 5.671, -2.005], [2.005, 1.418, -2.005], [4.01, 11.341, -2.005], [2.005, 7.088, -2.005], [8.019, 5.671, -2.005], [6.015, 1.418, -2.005], [8.019, 11.341, -2.005], [6.015, 7.088, -2.005], [6.015, 8.506, 0.0], [4.01, 4.253, 0.0], [6.015, 2.835, 0.0], [4.01, 9.924, 0.0], [2.005, 8.506, 0.0], [0.0, 4.253, 0.0], [2.005, 2.835, 0.0], [0.0, 9.924, 0.0], [0.0, 0.0, 2.005], [6.015, 7.088, 2.005], [0.0, 5.671, 2.005], [6.015, 1.418, 2.005], [4.01, 0.0, 2.005], [2.005, 7.088, 2.005], [4.01, 5.671, 2.005], [2.005, 1.418, 2.005], [2.005, 2.835, 4.01], [0.0, 9.924, 4.01], [2.005, 8.506, 4.01], [0.0, 4.253, 4.01], [6.015, 2.835, 4.01], [4.01, 9.924, 4.01], [6.015, 8.506, 4.01], [4.01, 4.253, 4.01], [4.01, 5.671, 6.015], [2.005, 1.418, 6.015], [4.01, 0.0, 6.015], [2.005, 7.088, 6.015], [0.0, 5.671, 6.015], [6.015, 1.418, 6.015], [0.0, 0.0, 6.015], [6.015, 7.088, 6.015], [4.011, 4.21, 7.969], [0.01, 9.946, 8.027], [4.02, 9.922, 8.029], [0.003, 4.236, 8.064], [2.014, 8.562, 7.946], [6.019, 2.826, 8.005], [2.006, 2.824, 8.032], [6.03, 8.519, 8.041], [4.086, 5.686, 9.878], [0.013, 11.431, 9.98], [2.064, 7.086, 9.858], [0.029, 5.757, 10.012], [3.863, 11.324, 10.035], [5.938, 1.367, 9.964], [6.031, 7.11, 10.07], [2.003, 1.556, 10.138], [1.84, 8.038, 12.059], [4.245, 4.622, 12.132], [7.925, 10.218, 12.146], [5.894, 2.429, 12.135], [3.241, 10.542, 12.498], [2.842, 2.045, 12.589], [5.718, 7.001, 12.609], [0.315, 5.642, 12.602], [5.589, 9.59, 12.873], [0.408, 2.958, 12.856], [6.33, 4.483, 13.57], [7.821, 8.13, 13.566], [2.327, 4.425, 13.636], [0.991, 0.543, 13.691], [3.665, 8.188, 13.664], [4.923, 0.695, 13.669], [4.345, 3.008, 14.46], [4.33, 5.915, 14.444], [1.712, 9.639, 14.497], [1.636, 6.714, 14.539], [7.007, 2.013, 14.612], [7.034, 10.601, 14.582], [7.009, 6.316, 15.269], [0.298, 4.403, 15.287], [1.678, 2.516, 15.314], [5.73, 8.232, 15.314], [2.996, 0.642, 15.348], [4.343, 10.11, 15.349], [5.664, 3.962, 16.147], [3.008, 4.899, 16.175], [0.341, 8.681, 16.166], [0.33, 11.503, 16.251], [5.679, 1.109, 16.233], [3.015, 7.734, 16.206], [2.339, 10.086, 17.043], [5.022, 6.319, 17.007], [7.689, 2.538, 17.049], [6.343, 10.086, 17.068], [0.997, 6.307, 17.029], [3.673, 2.537, 17.016], [4.331, 11.512, 17.916], [7.018, 7.726, 17.881], [1.674, 3.958, 17.882], [4.346, 8.672, 17.904], [7.02, 4.896, 17.885], [1.678, 1.12, 17.914], [3.014, 6.313, 18.738], [5.684, 2.536, 18.753], [0.334, 10.088, 18.758], [1.668, 8.198, 18.744], [4.349, 4.429, 18.735], [7.019, 0.64, 18.764], [2.998, 10.553, 19.624], [5.681, 6.78, 19.604], [0.331, 3.006, 19.612], [5.68, 9.622, 19.625], [0.343, 5.849, 19.614], [3.014, 2.074, 19.607], [7.684, 8.199, 20.472], [2.345, 4.43, 20.46], [5.01, 0.643, 20.472], [3.678, 8.202, 20.473], [6.352, 4.428, 20.467], [1.0, 0.639, 20.475], [1.671, 9.619, 21.338], [4.35, 5.844, 21.319], [7.026, 2.065, 21.324], [1.672, 6.793, 21.316], [4.35, 3.006, 21.319], [7.011, 10.555, 21.335], [0.34, 4.422, 22.182], [2.998, 0.638, 22.179], [5.681, 8.203, 22.198], [7.013, 6.319, 22.192], [1.661, 2.533, 22.175], [4.346, 10.087, 22.194], [0.328, 8.679, 23.058], [3.019, 4.909, 23.012], [5.691, 1.104, 23.03], [3.016, 7.741, 23.068], [5.691, 3.954, 23.044], [0.333, 11.501, 23.064], [5.012, 6.312, 23.919], [7.682, 2.532, 23.903], [2.34, 10.094, 23.921], [1.02, 6.338, 23.863], [3.684, 2.523, 23.852], [6.35, 10.094, 23.918]]}}], "notes_on_the_results": {"notes": ["in 1 of its 2 cells the two crystals have mixed, so the interface isn't abrupt: the barrier there is that of the mixed layer found, and not of the contact's own crystal and face, and the interface energy includes the heat of that reaction, as far as this thin cell and short search let it go", "the search could add or remove atoms at the chemical potentials given, as if from a reservoir, and the interface energy includes what that gained; had the two crystals been their only source, with pure elements left over, the same cells would give 1.54 J/m², or less if those elements reacted in turn", "the calculated gap is 0.2 to 0.4 eV narrower than the measured one"]}, "run_times": ["structure search with the learned potential PET-MAD, 2 runs (151 to 218 atoms): 760 to 1,013 s each on 16 vCPUs (AMD EPYC).", "r²SCAN relaxation in our DFT code (151 atoms): 307 s on 16 vCPUs (AMD EPYC).", "r²SCAN single point in our DFT code (151 atoms): 394 s on 60 vCPUs (AMD EPYC).", "r²SCAN relaxation in our DFT code (218 atoms): 468 s on 60 vCPUs (AMD EPYC).", "r²SCAN single point in our DFT code (218 atoms): 405 s on 60 vCPUs (AMD EPYC)."]}